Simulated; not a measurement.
{"formula": "Sr2Pd3AuAs4", "space_group": "P-4m2", "property": "relaxed structure and formation energy", "method": {"name": "r²SCAN", "program": "dft", "known_error": "On compounds other than oxides and halides in our tests, it missed measured formation enthalpies by 0.06 eV per atom and volumes by 1.6% on average. Its competing phases and elements may have used any of our builds. Put on one zero, their energies agreed within 0.13 meV per atom in nine of ten, but about one magnetic run in fifty ended in another state."}, "notes": ["A learned potential took the relaxation's first steps, and DFT finished it. No distortion of lower symmetry was looked for, except any that an order of spins or orbitals brings, so the crystal may be unstable against one.", "The values with spin–orbit coupling rest on a further run, with no atom moved. All the others leave it out.", "The hull is built from a list of measured and predicted phases of these elements, in the same method. Most of those were relaxed by a learned potential and then loosely by DFT, which in a few left the potential's cell as it was.", "In our tests the cohesive energies of 22 transition metals missed by 0.4 eV per atom on average, and a compound carries its elements' errors in proportion.", "The states at the Fermi level are averaged over about 0.1 eV.", "A label such as Pd1 counts that element's sites, in the structure's order.", "The formation energy is relative to fcc Sr (ferromagnetic in r²SCAN, unlike the real metal; the moments lower that metal by about 8 meV per Sr atom), fcc Pd (ferromagnetic in r²SCAN, unlike the real metal; the moments lower that metal by about 10 meV per Pd atom), fcc Au and black As (not its usual form).", "Our list of phases has no other structure of this formula, so none was compared."], "values": {"formation_energy_eV_per_atom": -0.774, "energy_above_hull_meV_per_atom": 45, "cohesive_energy_eV_per_atom": 3.85, "band_gap_eV": 0.0, "states_at_fermi_level_per_eV_per_atom": 0.33, "unenhanced_sommerfeld_coefficient_mJ_per_K2_per_mol_of_atoms": 0.78, "density_g_per_cm3": 8.06, "volume_Å3_per_atom": 20.42, "magnetic_order": "none", "formation_energy_with_spin_orbit_eV_per_atom": -0.774, "band_gap_with_spin_orbit_eV": 0.0, "states_at_fermi_level_with_spin_orbit_per_eV_per_atom": 0.33, "dimensions_of_bonding": 3, "is_polar": false, "nearest_neighbours_Å": {"Pd–As": 2.49, "Au–As": 2.65, "Sr–As": 3.37}, "neighbours": {"Sr": "8 As at 3.37 Å, 6 Pd (2 at 3.41 and 4 at 3.44 Å) and 2 Au at 3.41 Å [1 more As at 3.98 Å]", "Pd1": "4 As at 2.65 Å, 4 Au at 3.17 Å and 4 Sr at 3.41 Å [PdAs₄ tetrahedron, angles 107 to 115°]", "Pd2": "5 As (1 at 2.49 and 4 at 2.53 Å) [distorted PdAs₅ square pyramid]", "Au": "4 As at 2.65 Å, 4 Pd at 3.17 Å and 4 Sr at 3.41 Å [AuAs₄ tetrahedron, angles 107 to 115°]", "As1 and As2": "4 Pd at 2.53 Å and 4 Sr at 3.37 Å", "As3": "3 Pd (1 at 2.49 and 2 at 2.65 Å), 2 Au at 2.65 Å and 4 Sr at 3.37 Å"}, "shortest_distances_of_other_pairs_Å": {"Pd–Pd": 3.96}, "lowest_mixture_of_other_formulas": [{"formula": "SrPd3As2", "space_group": "C2/m", "share_of_atoms": 0.327, "formation_energy_eV_per_atom": -0.784, "structure_is_from": "Alexandria"}, {"formula": "SrAuAs", "space_group": "P6_3/mmc", "share_of_atoms": 0.3, "formation_energy_eV_per_atom": -1.062, "structure_is_from": "the Materials Project"}, {"formula": "SrPd4As6", "space_group": "C2/c", "share_of_atoms": 0.3, "formation_energy_eV_per_atom": -0.581, "structure_is_by_analogy": true}, {"formula": "Sr2Pd3As3", "space_group": "Immm", "share_of_atoms": 0.073, "formation_energy_eV_per_atom": -0.951, "structure_is_by_analogy": true}], "energy_above_that_mixture_meV_per_atom": 45}, "structure": {"cell": {"a": 4.478, "c": 10.186}, "sites": [["Sr", "2g", 0, 0.5, 0.2521], ["Pd", "1a", 0, 0, 0], ["Pd", "2g", 0, 0.5, 0.6164], ["Au", "1b", 0.5, 0.5, 0], ["As", "1c", 0.5, 0.5, 0.5], ["As", "1d", 0, 0, 0.5], ["As", "2g", 0, 0.5, 0.8609]], "relaxed_in": "r²SCAN", "before_relaxation": {"source": "a calculated one from the Alexandria database", "space_group": "P-4m2", "cell": {"a": 4.494, "c": 10.364}, "sites": [["Sr", "2g", 0, 0.5, 0.2509], ["Pd", "1a", 0, 0, 0], ["Pd", "2g", 0, 0.5, 0.6186], ["Au", "1b", 0.5, 0.5, 0], ["As", "1c", 0.5, 0.5, 0.5], ["As", "1d", 0, 0, 0.5], ["As", "2g", 0, 0.5, 0.8602]]}}, "notes_on_the_results": {"notes": ["Through its 8 As, Sr shares faces with 4 Sr and 5 Pd, edges with 4 Sr, 2 Pd and 2 Au, and corners with 4 Sr, 8 Pd and 4 Au. Through its 4 As, Pd1 shares edges with 4 Sr and 4 Au, and corners with 8 Sr and 8 Pd (Pd–As–Pd 115 to 122°). Through its 5 As, Pd2 shares faces with 5 Sr, edges with 4 Pd, and corners with 4 Sr, 6 Pd (Pd–As–Pd 122 to 124°) and 2 Au. Through its 4 As, Au shares edges with 4 Sr and 4 Pd, and corners with 8 Sr, 4 Pd and 4 Au (Au–As–Au 115°).", "No lower state came from starting with parallel or opposed spins."]}, "run_times": {"relaxation_and_ground_state": ["The learned potential PET-MAD, first guess at the structure, which DFT may not use (10 atoms): 16 s on 4 vCPUs (AMD EPYC).", "r²SCAN single point, 9 runs (10 atoms): from 14 s (192 k-points, light settings) to 32 s (192 k-points, spin-polarised, light settings) on 4 vCPUs (AMD EPYC), summing to 3.0 min.", "r²SCAN single point, 3 runs (20 atoms, spin-polarised, light settings): from 19 s (100 k-points) to 38 s (128 k-points) on 16 vCPUs (AMD EPYC), summing to 76 s.", "r²SCAN relaxation (10 atoms, 196 k-points, 4 steps): 6 s on 16 vCPUs (AMD EPYC).", "r²SCAN single point with band energies (10 atoms, 256 k-points, bands at 115 k-points): 14 s on 16 vCPUs (AMD EPYC).", "r²SCAN single point with density of states (10 atoms, 147 k-points, 1,176-point k-mesh for the density of states): 21 s on 16 vCPUs (AMD EPYC).", "r²SCAN+SOC single point with density of states (10 atoms, 147 k-points, 1,176-point k-mesh for the density of states): 51 s on 16 vCPUs (AMD EPYC).", "Together these used 58 vCPU-minutes."]}}